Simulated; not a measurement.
{"formula": "CdIn2GeAs4", "space_group": "I-42m", "property": "point defect", "of": {"defect": "As vacancy"}, "method": {"name": "HSE06 supercell at one k-point, with the atoms held where r²SCAN+rVV10 left them after a search in PBEsol, and corrected for its size", "program": "VASP 6.6.1, with our DFT code for the band gap and the permittivities, and pydefect 0.10.1 for the correction", "known_error": "Seven anion vacancies' levels were 0.5 eV from measured ones on average."}, "notes": ["A shallow level's depth isn't the hybrid's own, since the model takes its mass and permittivity from the study in r²SCAN."], "caution": "Some of these results are doubtful; see the notes after them.", "structure": {"cell": {"a": 6.024, "c": 11.69}, "sites": [["Cd", "2a", 0, 0, 0], ["In", "4d", 0, 0.5, 0.25], ["Ge", "2b", 0, 0, 0.5], ["As", "8i", 0.235, 0.235, 0.3811]], "relaxed_in": "r²SCAN+rVV10", "starting_structure": "a calculated one from the Alexandria database"}, "values": {"host_band_gap_eV": 0.47, "stable_charges": [1, 0], "transition_levels": [{"charges": "+1/0", "above_valence_band_eV": 0.47, "below_conduction_band_eV": 0.0, "kind": "shallow donor"}]}, "ground_state": {"method": "r²SCAN+rVV10", "program": "our DFT code", "energy_above_hull_meV_per_atom": 6, "magnetic_order": "none"}, "notes_on_the_results": {"notes": ["Charges from +3 to −3 were calculated, in a supercell of 48 atoms whose images lie 11.2 Å apart. There, at one mean-value k-point, away from Γ, VASP relaxed 22 defect structures with PBEsol, and then, with r²SCAN+rVV10, the best at each charge that the defect held. A relaxation stops, often at its first step in the second functional, once it is predicted to gain under 4 meV more in the first or 8 meV in the second, and that gain is counted. One that runs out of steps may have up to 50 meV left. The size correction (after Kumagai and Oba) uses a static permittivity of 15.4 to 15.5 by axis, from our DFT code's perturbation theory with r²SCAN. That functional gives this crystal a direct gap of only 0.16 eV, so the permittivity is a rough one, from a coarse k-mesh that avoids the points of high symmetry.", "VASP then ran HSE06 on four of the defect's structures and on the perfect cell, with the atoms held. Those are the states that were stable in r²SCAN or might become so, and the hybrid hasn't tested any other charge. The valence-band top is the perfect cell's highest level, moved by r²SCAN's step from its k-point to the true top, and the gap of 0.5 eV is HSE06's by our DFT code.", "As the Fermi level rises through the gap, the defect's charge goes from +1 to 0. (+1/0) is shallow: no deeper state of its electron was found, and a hydrogen-like model with a calculated band mass of 0.051 free-electron masses binds it by under 0.01 eV. No negative state was found to be stable in the gap (though the crossing (+1/−1) lies only 0.06 eV inside the conduction band).", "Counting from the valence-band top, the study from r²SCAN+rVV10's energies, in the same gap, has (+1/0) at 0.32 eV; (0/−1) at 0.45 eV.", "At a charge of +1, its nearest Ge (at first 2.44 Å away) moves about 0.35 Å inwards, its 2 nearest In (at first 2.63 Å away) move by up to 0.4 Å outwards and 0.5 Å inwards, and its nearest Cd (at first 2.65 Å away) moves about 0.4 Å outwards.", "With so narrow a gap in r²SCAN the bands are far from parabolic, so the band mass is rough, and so is a shallow level's depth.", "The remaining notes are on the crystal's structure and ground state.", "In r²SCAN+rVV10, a gap as narrow as this crystal's is often half the real one, or less."]}, "run_times": {"this_property": ["Our DFT code, r²SCAN single point, 2 runs (8 atoms): 11 s (75 k-points) and 14 s (200 k-points) on 4 vCPUs (AMD EPYC).", "Our DFT code, r²SCAN single point with band energies, 5 runs (8 atoms, 5×5×5 k-mesh): from 8 s (bands at 4 k-points) to 22 s (bands at 70 k-points) on 4 vCPUs (AMD EPYC), summing to 64 s.", "Our DFT code, HSE06 single point (8 atoms, 75 k-points): 41 s on 16 vCPUs (AMD EPYC).", "Our DFT code, HSE06 single point with band energies (8 atoms, 75 k-points, bands at 3 k-points): 69 s on 16 vCPUs (AMD EPYC).", "Our DFT code, r²SCAN DFPT permittivity and Born charges with their ground state (8 atoms, 75 k-points): 11 min on 4 vCPUs (AMD EPYC).", "Our DFT code, r²SCAN DFPT Γ-point phonons with their ground state (8 atoms, 75 k-points): 10 min on 16 vCPUs (AMD EPYC).", "pydefect, finite-size charge corrections, 28 runs: 2 to 3 s each on 4 vCPUs, summing to 63 s.", "Its runs, timed or not, include those on the perfect crystal, and the semilocal search for the defect's structures."]}}